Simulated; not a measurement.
{"formula": "Zn2MnSiO6", "space_group": "P2_1", "property": "band gap", "method": {"name": "HSE06, without phonons or spin–orbit coupling", "program": "dft", "known_error": "In our tests on 44 magnetic insulators of 3d metals, HSE06 missed the measured gap, mostly an edge of absorption, by 0.7 eV on average, and was usually too wide."}, "notes": ["HSE06's band edges were sought on its k-mesh, at points where the ground state's bands lie at or near their edges, and where its own levels pointed to a narrower gap. So a place that symmetry doesn't fix is usually taken from those bands, and is only rough.", "Excitations within a partly filled d shell can absorb light far below this gap.", "Coordinates of k are in the reciprocal axes of the conventional cell.", "The remaining notes are on the crystal's structure and ground state.", "r²SCAN+U can choose the wrong magnetic order, or give one to a crystal that really has none."], "caution": "The crystal's structure or ground state is in some doubt; see the notes after the results.", "structure": {"cell": {"a": 7.751, "b": 5.137, "c": 11.099, "beta": 96.54}, "sites": [["Zn", "2a", 0.0464, 0, 0.0745], ["Zn", "2a", 0.093, 0.1731, 0.719], ["Zn", "2a", 0.4013, 0.9826, 0.2589], ["Zn", "2a", 0.4263, 0.1675, 0.9404], ["Mn", "2a", 0.2108, 0.345, 0.4546], ["Mn", "2a", 0.333, 0.8349, 0.5366], ["Si", "2a", 0.2244, 0.4879, 0.1698], ["Si", "2a", 0.2803, 0.6823, 0.8171], ["O", "2a", 0.0899, 0.6315, 0.0679], ["O", "2a", 0.1034, 0.513, 0.7932], ["O", "2a", 0.1286, 0.4842, 0.2954], ["O", "2a", 0.1298, 0.648, 0.5223], ["O", "2a", 0.2355, 0.9765, 0.8558], ["O", "2a", 0.248, 0.1475, 0.5962], ["O", "2a", 0.2569, 0.1911, 0.1261], ["O", "2a", 0.2687, 0.0206, 0.3925], ["O", "2a", 0.3892, 0.6863, 0.6982], ["O", "2a", 0.405, 0.6451, 0.1885], ["O", "2a", 0.4092, 0.5446, 0.9257], ["O", "2a", 0.4182, 0.5128, 0.4652]], "relaxed_in": "r²SCAN+U (U = 1.7 eV on Mn)", "starting_structure": "a calculated one from the Materials Project"}, "values": {"band_gap_eV": 2.63, "gap_type": "direct", "valence_top_at": "near k = (0.04, 0.43, 0.06)", "conduction_bottom_at": "near k = (0.04, 0.43, 0.06)", "least_direct_gap_eV": 2.63, "sizes_of_the_largest_moments_within_atomic_spheres_μB": {"Mn": 2.68}}, "ground_state": {"method": "r²SCAN+U", "program": "dft", "energy_above_hull_meV_per_atom": 84, "band_gap_eV": 1.34, "magnetic_order": "ferromagnetic", "kind_of_order_is_decided_in_this_method": false}, "notes_on_the_results": {"notes": ["Both edges belong to the majority spin.", "The valence bands are as high at a point near k = (0.5, 0.4, 0), to within 0.01 eV.", "The conduction bands are as low at the zone-boundary point k = (0, 0.5, 0.5), to within 0.01 eV.", "The remaining notes are on the crystal's structure and ground state.", "The crystal's relaxation moved far from the starting structure.", "The crystal's relaxation began in space group P2_1/c with 40 atoms in the primitive cell, and didn't keep that symmetry.", "The magnetic order is undecided, since an order that lay near or below parallel spins in rougher runs has no final run on this structure.", "The gap depends on the magnetic order: on the k-points of the final runs in r²SCAN+U, an order with opposed spins at +1.0 meV per Mn has a gap about 0.3 eV wider than the given order's."]}, "run_times": {"this_property": ["HSE06 single point with band energies (40 atoms, 18 k-points, bands at 9 k-points, spin-polarised): 2.5 min on 16 vCPUs (AMD EPYC)."]}}